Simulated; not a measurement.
{"formula": "K3AgGe4", "space_group": "Pmmn", "property": "effective masses", "method": {"name": "r²SCAN without spin–orbit coupling or phonons, as the bare bands' conductivity masses, averaged over each edge's carriers at 300 K", "program": "The DFT code and BoltzTraP2 26.3.1", "known_error": "In our tests against HSE06 with spin–orbit coupling, r²SCAN's mean masses were 8% off for the electrons of 12 semiconductors and 13% off for the holes of nine, which were mostly too light."}, "notes": ["A carrier's mass is the harmonic mean over directions.", "The distance to the next band is the least at one k-point, among the states within 0.1 eV of the edge.", "Spin–orbit coupling splits a degenerate valence top, and can make the holes' density-of-states mass lighter.", "Values are capped at 50 mₑ. A heavier mass is only rough, and the interpolation's noise can make it far too light.", "Coordinates of k are in the reciprocal axes of the conventional cell.", "The remaining notes are on the crystal's structure and ground state.", "In an intermetallic compound, boride, carbide or silicide of a transition metal, the gap in r²SCAN can be too wide as well as too narrow."], "values": {"electron_mass_mₑ": 0.57, "electron_masses_by_direction_mₑ": {"along c": 0.46, "along a": 0.6, "along b": 0.68}, "electron_density_of_states_mass_mₑ": 0.92, "effective_density_of_conduction_states_at_300_K_per_cm3": 2.2e+19, "conduction_bottom_at": "zone-boundary point k = (0.5, 0.5, 0)", "distance_to_the_next_conduction_band_eV": 0.0, "hole_mass_mₑ": 0.42, "hole_masses_by_direction_mₑ": {"along c": 0.17, "along a": 0.76, "along b": "over 50"}, "hole_density_of_states_mass_mₑ": 1.8, "effective_density_of_valence_states_at_300_K_per_cm3": 6.1e+19, "valence_top_at": "zone-boundary point k = (0.5, 0.5, 0.5)", "distance_to_the_next_valence_band_eV": 0.0}, "structure": {"origin_choice": 2, "cell": {"a": 6.686, "b": 11.836, "c": 6.186}, "sites": [["K", "2a", 0.25, 0.25, 0.077], ["K", "4e", 0.25, 0.0146, 0.6661], ["Ag", "2b", 0.25, 0.75, 0.8104], ["Ge", "4e", 0.25, 0.6343, 0.1749], ["Ge", "4f", 0.5471, 0.25, 0.5592]], "relaxed_in": "r²SCAN", "starting_structure": "a calculated one from the Alexandria database"}, "ground_state": {"method": "r²SCAN", "program": "dft", "energy_above_hull_meV_per_atom": 0, "magnetic_order": "none"}, "notes_on_the_results": {"notes": ["Two bands meet at the conduction bottom, to within 5 meV.", "Holes, whose edge lies at the zone-boundary point k = (0.5, 0.5, 0.5): 0.17 mₑ along c, 0.76 along a and 200 along b, with a harmonic mean of 0.42. Their density-of-states mass, with all bands and valleys, is 1.80 mₑ. Two bands meet at the edge, to within 5 meV."]}, "run_times": {"this_property": ["r²SCAN single point with band energies, 6 runs (16 atoms, 18 k-points): from 12 s (bands at 28 k-points) to 51 s (bands at 249 k-points) on 16 vCPUs (Intel Xeon), summing to 3.0 min.", "r²SCAN single point with band energies (16 atoms, 18 k-points, bands at 1 k-point): 11 s on 4 vCPUs (Intel Xeon).", "BoltzTraP2, band interpolation and Boltzmann transport (16 atoms, 5 bands, 665 irreducible k-points): 11 s on 4 vCPUs (AMD EPYC).", "Together these used 49 vCPU-minutes."]}}